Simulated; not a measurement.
{"formula": "Ba2Au4Ge3Bi", "space_group": "P-4m2", "property": "optical response and colour of a metal", "method": {"name": "r²SCAN", "program": "dft", "known_error": "In our tests on 21 metals, its reflectance near 633 nm missed the measured one by 4 percentage points in the median, but by 19 to 28 in copper, TiN and AuAl₂, and in an earlier test by 38 in VN."}, "notes": ["The spectrum is that of independent particles, without local fields or spin–orbit coupling. The free electrons' damping isn't calculated, but taken as 0.1 eV. The transitions between bands are smeared by 0.1 eV, and their lifetimes, which would smooth peaks and dips, are left out.", "A reflectance is a flat surface's at normal incidence, and the colour is that of its mirror reflection in daylight. They and ε are means over polarisations. The film is free-standing and has that mean ε, and the sunlight is AM1.5G. The sphere is far smaller than the wavelength, and a value for a range is a mean over photon energy. The dip is the lowest clear local minimum from 390 to 750 nm, and its place is only rough.", "r²SCAN puts the filled d bands of Au too high, so any transitions from them begin too low, in a true metal by some tenths of an eV.", "The lowest plasmon is taken as the first energy at which ε₁ rises through zero with an ε₂ under 2, or under 5 if that zero is sharp. The strongest peak of energy loss can lie far higher. Over 8 eV ε₁ often grazes zero, so the plasmon can be many eV wide, and another zero could have counted. Its energy hasn't been tested against measurement."], "structure": {"cell": {"a": 4.692, "c": 11.056}, "sites": [["Ba", "2g", 0, 0.5, 0.2369], ["Au", "1a", 0, 0, 0], ["Au", "1b", 0.5, 0.5, 0], ["Au", "2g", 0, 0.5, 0.6512], ["Ge", "1c", 0.5, 0.5, 0.5], ["Ge", "2g", 0, 0.5, 0.8828], ["Bi", "1d", 0, 0, 0.5]], "relaxed_in": "r²SCAN", "starting_structure": "a calculated one from the Alexandria database"}, "values": {"unscreened_plasma_energy_of_free_electrons_eV": 4.25, "least_unscreened_plasma_energy_over_polarisations_eV": 3.15, "polarisation_of_plasmon_and_onset": "across c", "lowest_plasmon_eV": 11.46, "interband_onset_eV": null, "reflectance_percent": {"450 nm": 50, "550 nm": 48, "633 nm": 46, "650 nm": 49}, "permittivity_at_633_nm": {"ε1": -1.3, "ε2": 11}, "dip_in_reflectance": {"wavelength_nm": 610, "reflectance_percent": 44}, "interband_ε2": {"0.5 eV": 70, "0.75 eV": 34, "1 eV": 24, "1.25 eV": 19, "1.5 eV": 16, "2 eV": 11, "3 eV": 12, "5 eV": 7.9}, "plasmonic_quality_−ε1/ε2_at_633_nm": 0.12, "colour_CIELAB": {"L*": 74, "a*": -2, "b*": -2, "C*": 3}, "sunlight_absorbed_by_an_opaque_piece_percent": 41, "daylight_through_a_10_nm_film_percent": 33, "width_of_hyperbolic_range_eV": 0.0, "absorption_of_a_small_sphere_in_water_um2_per_um3": {"400 to 700 nm": 19, "700 to 1350 nm": 7.3}, "mean_interband_ε2_from_800_to_2500_nm": 30}, "ground_state": {"method": "r²SCAN", "program": "dft", "energy_above_hull_meV_per_atom": 56, "magnetic_order": "none"}, "notes_on_the_results": {"notes": ["The free electrons' plasma energy is 4.25 eV (4.7 across c and 3.1 along c). The plasmon is given for light polarised across c, where the crystal conducts best. With the transitions between bands, the lowest plasmon lies at 11.46 eV, where that polarisation's ε₁ rises through zero and ε₂, with the free electrons' part, is 1.1.", "For light polarised across c, the ε₂ of the transitions between bands is already over 1 at 0.3 eV, the lowest energy that is looked at, so no onset is given. A clear window, in which it stays under 1 just above the plasmon, is looked for only where the plasmon lies under 5 eV.", "At 633 nm, by axis, ε is −2.8 + 13i across c and 1.6 + 8.6i along c. Depending on the polarisation, it reflects 51% across c and 36% along c, a contrast of 15 points.", "Between 0.5 and 5 eV, a small sphere of it in water absorbs with its most prominent peak at 1.92 eV, where its cross-section for each volume is 17 μm² per μm³ and ε is 0.67 + 8.9i for the polarisation that absorbs most. By 5 eV that cross-section has risen further, to 59. The sphere's plasmon needs ε₁ near −3.5 and a small ε₂.", "From 3.57 eV to 4.93 eV, ε₁ is negative for one polarisation and positive for another, and that is the widest of several such stretches. But to count as hyperbolic it has to be larger in size than ε₂ in both, and no such range is 0.05 eV wide. Within that stretch it comes nearest at 4.00 eV, where ε is −1.0 + 6.5i across c and 1.3 + 8.1i along c."]}, "run_times": {"this_property": ["r²SCAN single point with independent-particle optics (10 atoms, 256 k-points, 128-point k-mesh for the optics, 156 bands, k·p interpolation between the k-points): 1.9 min on 4 vCPUs (AMD EPYC)."]}}